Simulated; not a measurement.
{"film": "amorphous In–Ga oxide (In:Ga = 1:1)", "defect": "one H in an oxygen vacancy", "method": "Plane-wave PAW DFT in VASP 6.6.1, with the potentials In_d, Ga_d_GW, Zn, O and H, at 450 eV, in a periodic amorphous cell of about 72 metal atoms, made self-consistent at the one k-point (¼, ¼, ¼). Each run begins with a rough one in PBEsol, which in a charged cell gives a BRMIX warning, as it starts from neutral atoms. Every run is a single point at a structure that r²SCAN relaxed in our DFT code, in a cell that a learned potential had quenched. A defect's structure is a minimum from a search about one site. It needn't be the lowest there, nor its charge the stable one. The cell has one defect for about 100 O, and a uniform background cancels any charge. Its O are matched to the perfect film's by the least movement, which also names any vacant site, and a distance from the defect is from the nearest of that site and its H. r²SCAN and LAK are meta-GGAs, and HSE06 is a screened hybrid. A shift is a core electron's binding energy, as XPS sees it, less its element's mean in the perfect cell. An initial-state shift has no hole, and is that of the depth of r²SCAN's 1s level, for the metals too. A shift with the hole comes from the cost in total energy of taking an electron from one atom's O 1s, In 3d, Ga 2p or Zn 2p shell and out of the cell, while the valence electrons relax, without spin, and the atoms and the other core electrons are held. That cost less the 1s level's depth is set against its mean over eight O, or two atoms of that metal, drawn at random from the perfect cell, and the difference is added to the initial-state shift. A defect's cell is aligned with the perfect one on the levels of the half of the atoms that lie furthest from the defect. The atoms described are any hydroxyl's O, the nearest metal to any H on metal and, where electrons are trapped, the nearby metal or pair of metals whose spheres gain most s electrons in r²SCAN. Beside an H, those must also match the metals that hold the electrons in our DFT code. If that leaves no O or no metal, the most changed one is added, which is that within 4 Å whose 1s level the defect moves most, up or down. In, Ga and Zn count as bonded to O within 2.65, 2.35 and 2.5 Å, and to H within 2.45, 2.2 and 2.25, and H to O within 1.3.", "film's_making": "The film is modelled by 8 cubic, periodic and stoichiometric cells of 180 atoms, with no surface and no hydrogen of their own. A learned potential cooled each from a melt, at 10 K/ps from 1,900 to 700 K, at no pressure. r²SCAN relaxed the cells to zero pressure, though a cube keeps a shear stress of about 1 GPa, and aged them: it put a vacancy (neutral, and +2) or a proton at each O, or a hydride beside each metal atom, relaxed, undid that and relaxed again, and kept any form that was over 0.04 eV lower with no O–O or metal–metal bond. A wider search can still find lower ones. A sputtered or ALD film isn't made so, and its structure may differ.", "known_errors": "An initial-state shift can have the wrong sign beside a defect: in our first 450 or so defects, r²SCAN's hole added 0.4 to 1.0 eV at a hydroxyl, and took 0.3 to 1.0 eV from a metal with trapped electrons, 0.2 ± 0.1 from a hydride's metal and 0.1 ± 0.2 from an O beside a vacancy. Beside a charged defect that was alone, with no free carriers, the shifts would be roughly 0.2 eV higher for each positive charge and lower for each negative one, which can be 100% of them, and that isn't added. The few drawn atoms leave the zero of the shifts with a hole unsure by about 0.04 eV, or 8% of a shift of 0.5 eV. In five defects' cells, a cutoff of 600 eV or four k-points moved r²SCAN's shifts by at most 0.01 eV, or 2% of their mean size. Between gases, such shifts were within about 5% of those of PySCF with all electrons, though each metal had only two or three gases. No larger cell was tried, and no second code has repeated a film.", "lab_check": "Against hydroxyls' measured O 1s shifts in eight crystalline hydroxides and oxyhydroxides, r²SCAN's were 14% (0.16 eV) off on average, mostly too small, which passes our bar of 25%. LAK's and HSE06's were 12% off. In amorphous InGaZnO₄, ZnGa₂O₄ and ZnAl₂O₄, seven separations of O 1s from a metal's line, less the same in that metal's own oxide, were 92% (0.23 eV) off in r²SCAN, which misses that bar, though the sources themselves scatter by 0.1 to 0.3 eV. The shifts of metal–metal bonds in GaSe and InSe had the right sign and were 33% too small, but are too few for a test. No shift at a vacancy or a hydride was checked.", "series": "XPS shifts: single H atoms in oxygen vacancies in amorphous In–Ga oxide (In:Ga = 1:1)", "cell": {"name": "cell 2, site 102, from a later search", "atoms_with_no_defect": "In36 Ga36 O108", "side_Å": 13.21, "film's_density_g/cm³": 6.02}, "charge": "−1", "hydrogen_is": "H on metal", "metals_about_the_vacant_site_in_the_perfect_film": "In3Ga", "atoms_within_4_Å_of_the_defect_or_described_below,_by_their_numbers_in_this_cell,_xyz_in_Å": "the vacant site: -0.76 0.75 -0.79; H 179: 0.00 0.00 0.00; Ga 38: -1.98 1.10 -1.93; In 22: 1.68 0.12 0.72; In 25: -0.16 2.65 -0.70; In 28: -0.41 -1.63 -1.09; O 157: -1.61 -1.42 0.91; O 110: -2.00 -0.73 -2.17; O 122: 1.75 -1.38 -1.03; O 121: -1.01 2.22 1.22; In 33: -2.36 0.61 1.42; O 82: -3.47 0.99 -0.30; O 151: 1.92 2.06 0.01; O 171: 0.92 0.31 -3.03; O 83: 1.06 -0.24 2.69; O 97: -1.37 1.87 -3.74; In 5: -0.46 -1.68 2.76; O 92: 0.88 3.31 -2.42; Ga 53: 0.55 2.07 -3.79; O 127: -1.94 3.91 -1.85; O 167: -3.58 1.96 -2.61; O 174: 3.35 -1.07 0.97; O 109: -1.48 0.27 3.35; O 114: -0.78 -3.70 -0.81; In 15: -3.80 3.19 -0.86; In 19: 2.93 -0.28 -2.70", "about_this_form": ["This form is a minimum in r²SCAN, but not in HSE06. Relaxing it in HSE06 in our DFT code led to another structure, with a move of 0.5 Å and a formation energy about 0.1 eV lower. All values here, HSE06's included, are at r²SCAN's structure.", "A wider search in r²SCAN has since found a lower form at this site and charge.", "In r²SCAN this form's highest filled level lies over the conduction edge or within 0.3 eV of it, so in a larger cell the band may take its electrons.", "The perfect film here is a lower form of the cell, to which the search for this defect led, though the drawn atoms are the first form's.", "Its H is bonded as at charge +1, and metals nearby trap the two further electrons. Except in Ga-rich films with no In, such forms nearly always lie over their site's form at +1 in HSE06, even with the Fermi level at the conduction edge."], "atoms": [{"line": "O 1s of atom 127", "is": "the most changed O within 4 Å", "neighbours_(and_how_many_O_each_metal_has)": "Ga at 1.97 Å (6 O), In at 2.14 Å (6 O), In at 2.23 Å (6 O), In at 2.47 Å (5 O)", "from_the_defect_Å": 3.54, "in_the_perfect_film": "Ga at 2.13 Å (6 O), In at 2.19 Å (6 O), In at 2.24 Å (5 O), In at 2.36 Å (6 O)", "moved_from_there_Å": 0.43, "initial-state_shift_in_r²SCAN_eV": -0.54, "of_which_the_change_from_the_perfect_film_eV": -0.36, "shift_with_the_hole_eV": {"r²SCAN": -0.93, "LAK": -1.0, "HSE06": -1.0}}, {"line": "In 3d of atom 22", "is": "the nearest metal to an H on metal", "neighbours": "O at 2.07, 2.08, 2.09 and 2.31 Å; H at 1.83 Å; nearest metal In at 3.28 Å", "from_the_defect_Å": 1.83, "in_the_perfect_film": "O at 2.04, 2.04, 2.07 and 2.09 Å; nearest metal Ga at 3.24 Å", "moved_from_there_Å": 0.12, "initial-state_shift_in_r²SCAN_eV": 0.13, "of_which_the_change_from_the_perfect_film_eV": -0.1, "shift_with_the_hole_eV": {"r²SCAN": -0.13, "LAK": -0.14, "HSE06": -0.15}}, {"line": "Ga 2p of atom 38", "is": "a metal with a share of the trapped electrons", "neighbours": "O at 1.84, 1.94, 2.06 and 2.21 Å; nearest metal In at 2.69 Å", "from_the_defect_Å": 1.7, "in_the_perfect_film": "O at 1.82, 1.88, 1.90, 2.00 and 2.08 Å; nearest metal Ga at 2.99 Å", "moved_from_there_Å": 0.29, "s_electrons_gained_in_r²SCAN": 0.14, "initial-state_shift_in_r²SCAN_eV": -0.26, "of_which_the_change_from_the_perfect_film_eV": -0.06, "shift_with_the_hole_eV": {"r²SCAN": -1.0, "LAK": -1.08, "HSE06": -1.09}}, {"line": "In 3d of atom 25", "is": "a metal with a share of the trapped electrons", "neighbours": "O at 2.11, 2.14, 2.28, 2.29 and 2.47 Å; nearest metal Ga at 2.69 Å", "from_the_defect_Å": 2.0, "in_the_perfect_film": "O at 2.09, 2.09, 2.14, 2.21, 2.23 and 2.36 Å; nearest metal Ga at 3.18 Å", "moved_from_there_Å": 0.22, "s_electrons_gained_in_r²SCAN": 0.09, "initial-state_shift_in_r²SCAN_eV": -0.26, "of_which_the_change_from_the_perfect_film_eV": 0.18, "shift_with_the_hole_eV": {"r²SCAN": -0.88, "LAK": -0.92, "HSE06": -1.0}}], "other_atoms_within_4_Å": {"columns": "the atom (and its neighbours), its distance from the defect in Å, its initial-state shift in r²SCAN, and the change in that from the perfect film, in eV", "rows": ["In 28 (5 O and 1 H, was 6 O) 2.01 0.23 0.51", "O 157 (In3Ga) 2.33 0.50 0.01", "O 110 (In2Ga) 2.37 -0.02 0.20", "O 122 (In3Ga, was In2Ga) 2.46 -0.03 0.13", "O 121 (In3) 2.50 -0.40 0.10", "In 33 (6 O) 2.73 -0.18 0.03", "O 82 (In3Ga) 2.76 -0.01 -0.06", "O 151 (In2Ga) 2.82 0.27 -0.28", "O 171 (InGa2) 2.84 -0.03 -0.03", "O 83 (In2Ga) 2.90 0.02 -0.20", "O 97 (InGa3) 3.21 0.11 -0.11", "In 5 (5 O) 3.27 0.18 0.06", "O 92 (InGa2) 3.45 -0.56 -0.15", "Ga 53 (5 O) 3.53 -0.18 -0.15", "O 167 (In2Ga2) 3.56 -0.22 -0.05", "O 174 (In3, was In3Ga) 3.65 0.14 -0.01", "O 109 (In3Ga) 3.67 -0.24 0.03", "O 114 (In2Ga) 3.86 -0.13 0.27", "In 15 (6 O) 3.90 0.51 0.07", "In 19 (6 O, was 5 O) 3.99 0.46 0.06"]}, "initial-state_shifts_in_r²SCAN_of_the_cell's_107_O": {"mean_change_from_the_perfect_film_of_the_15_within_4_Å_eV": -0.03, "greatest_eV": {"here": 0.9, "at_the_same_sites_in_the_perfect_film": 0.88}, "number_over_+0.8_eV": {"here": 3, "at_the_same_sites_in_the_perfect_film": 3}}, "rough_addition_to_the_shifts_beside_the_defect_if_it_were_alone,_with_no_background_or_free_carriers,_as_a_point_charge_in_the_film's_calculated_static_permittivity_eV": -0.2, "mean_seconds_for_one_hole_on_16_vCPUs,_with_the_last_two_starting_from_r²SCAN's_orbitals": {"the start in PBEsol": 303, "r²SCAN": 459, "LAK": 548, "HSE06": 3046}, "run_times": ["r²SCAN ground state, with core levels and field gradients, in VASP, 2 runs (180 atoms): 467 to 530 s each on 16 vCPUs (Intel Xeon).", "single points with a core hole in r²SCAN, then LAK, then HSE06, in VASP, 4 runs (180 atoms): 4,070 to 4,992 s each on 16 vCPUs (AMD EPYC).", "LAK ground state, with core levels and field gradients, in VASP (180 atoms): 808 s on 16 vCPUs (Intel Xeon).", "HSE06 ground state, with core levels and field gradients, in VASP (180 atoms): 3,025 s on 16 vCPUs (AMD EPYC)."]}